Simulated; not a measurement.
{"property": "binding of a point defect to a dislocation", "host": "InP", "host_structure": "zinc-blende", "dislocation": "perfect 60° dislocation", "burgers_vector": "1/2⟨110⟩, 4.18 Å long", "line": "⟨110⟩", "glide_plane": "{111}", "core": "P core", "form": "glide set, with a 5/7 ring and a single period (rings as seen along the line)", "defect": "Cd in place of In", "series": ["Substitutes for In, and its vacancy, at the perfect 60° dislocation (P core) in InP, by defect", "Cd in place of In at the dislocations of InP, by dislocation"], "definition": "The defect's energy in the perfect crystal less that at its best place found at the core, each over the same cell without it, so that a positive value means attraction. The defect is defined by the atoms added and removed, and may take any shape. The main value has the Fermi level 63% of the way up each method's own gap, which is about as near to the middle as the clean cores stay neutral in HSE06, and on each side the charge that HSE06 makes stable there, among those found. The cores' own bands keep their filling.", "cell": "A periodic cell of 576 atoms, 16.7 Å long along the line, has two straight dislocations of opposite sign. Each lies 20 Å from the nearest other, and the cell was strained to cancel its mean stress, except along the line. They were begun undissociated, and the cell is too small for widely split partials. The two cores are chemically unlike, and can carry opposite charges, which shifts each one's electrostatic potential. One dislocation takes the defect.", "method": "Plane-wave PAW DFT in our DFT code, at 0 K, with no vibrations or spin–orbit coupling. Every run has a cutoff of 330 eV (the middle of its fade, and below the program's default for many elements) and Gaussian smearing of 0.01 eV. r²SCAN relaxed the structures, at its own lattice. The values in HSE06 and a dielectric-dependent r²SCAN hybrid (10.3% exact exchange, which is 1/ε∞ in r²SCAN) are single points on those. Each supercell's energy follows our DFT code's search for lower electronic states, magnetic ones included. The reference is a perfect supercell of 576 atoms with the same length along the line. Forces are under 0.02 eV/Å, at the k-point (¼, ¼, ¼). Charged cells have Kumagai and Oba's correction, with r²SCAN's static permittivity (a mean of 12.7), and the two cells are aligned by the potential at the atoms farthest from the cores. A charge counts only where our own test finds its carriers bound to the defect, and not spread through the cell or along a core. A carrier that only a hybrid's own relaxation would trap is missed.", "search": "At the core the learned potential PET-MAD made 57 relaxations, from unlike sites and from random leaps. At each charge of the main search another learned potential relaxed 37 starts. DFT relaxed 32 structures: the lowest of those and some sites picked for their strain or bonding, and at other charges its own lowest and some with a bond opened. The perfect crystal was searched likewise, with 4 in DFT.", "known_errors": "This kind of calculation missed its small check against measurements. In Si, r²SCAN binds neutral O 44% and neutral B 90% more strongly than measured, and neutral Au 53% more weakly, though measurements average over sites. A weaker check of sites, mostly against images of nitride alloys, passed with 9 of 10: in eight cases in GaN, AlN and diamond (four from one experiment) r²SCAN puts the solute on the observed side of the core, as its size alone would, and in GaN it picks the dislocation that gathers more Al, but not the one that gathers more Mg. Binding energies in other hosts, and the charge levels, are unchecked. In 15 repeats, a cell with 1.8 times the atoms changed r²SCAN's binding by 0.025 eV (3%) on average, and by up to 0.08 eV (20%) for a charged dopant in GaAs. In 5, a longer line changed it by 0.016 eV (1%) on average. In 29 random cases, two searches from different seeds, one twice as wide and neither with exchanges of atoms, gave main values within 0.05 eV in 25. For a vacancy and an interstitial in SiC they differed by 0.6 and 0.7 eV (19 and 66%). In 6 cases the energy at some charge differed by over 0.1 eV, so the other charges and the levels are less sure. On 67 bindings in 14 semiconductors, r²SCAN in VASP differed by 0.024 eV (2%) on average, and at most by 0.18 eV (43%), for Cu in InP. That leaves out five in which VASP ended in another spin state, and those in which it gave no value. In 58 tests of r²SCAN, PBEsol and RPBE on small cells, these settings gave forces within 0.5% of those at 600 eV with the default cores.", "doubts": ["A charged defect's binding here includes the electrostatic potential of a charged line, which depends on the distance to the other core, and in a real crystal on its screening."], "charge": {"at_the_core": 1, "in_the_perfect_crystal": -1}, "binding_energy_eV": {"r²SCAN": 0.58, "HSE06": 0.77, "dielectric-dependent r²SCAN hybrid": 0.53}, "agreement": "All find attraction. They span 0.24 eV, or 38% of their mean size.", "by_charge": {"+3": {"r²SCAN at the core": "4 P at 2.55–2.84 Å, 0.0 μB, but not stable while the clean core is neutral, so the core itself may hold these carriers", "r²SCAN in the perfect crystal": "not calculated"}, "+2": {"r²SCAN at the core": "4 P at 2.55–2.81 Å, 1.0 μB, but not stable while the clean core is neutral, so the core itself may hold these carriers", "r²SCAN in the perfect crystal": "not calculated"}, "+1": {"r²SCAN at the core": "4 P at 2.54–2.85 Å, 0.0 μB", "r²SCAN in the perfect crystal": "leaves holes in a band"}, "0": {"r²SCAN at the core": "4 P at 2.56–2.71 Å, 1.0 μB, and metastable, as freeing carriers to a band gains 0.10 eV", "r²SCAN in the perfect crystal": "leaves holes in a band"}, "−1": {"r²SCAN at the core": "4 P at 2.59–2.69 Å, 0.0 μB", "r²SCAN in the perfect crystal": "4 P at 2.56 Å, 0.0 μB", "binding_eV": {"r²SCAN": 0.2, "HSE06": 0.22}}}, "charge_levels": {"about": "Transitions between the charges that count, in eV above the perfect crystal's valence edge, so with no shallow, hydrogen-like ones. HSE06 has only the charges that r²SCAN makes stable, or nearly so, in or near its gap, at the core or in the crystal. The core's are given only within the window in which the clean core stays neutral, as judged by the clean array's bands and by opening or forming a bond to trap two carriers, with like trials of one.", "r²SCAN": {"crystal's_gap": 1.03, "in_the_perfect_crystal": "none found", "window": [0.53, 0.89], "at_the_core": {"+1/−1": 0.84}, "binding_eV_with_the_Fermi_level_at_the_window's_ends": [0.81, 0.2]}, "HSE06": {"crystal's_gap": 1.36, "in_the_perfect_crystal": "none found", "window": [0.81, 1.2], "at_the_core": {"+1/−1": 1.13}, "binding_eV_with_the_Fermi_level_at_the_window's_ends": [0.86, 0.22]}}, "by_place": {"about": "r²SCAN's binding at each unlike place that it relaxed, with the charge −1 there and in the perfect crystal. It leaves out 2 where the defect didn't hold that charge or the other dislocation changed, which may be lower.", "columns": ["x from the core's middle (Å)", "y", "the clean site's volume (% over the crystal's)", "nearest atoms", "binding (eV)"], "rows": [[1.3, 4.3, 8.2, "4 P at 2.59–2.69 Å", 0.2], [-2.5, 4.5, 3.6, "4 P at 2.58–2.65 Å", 0.1], [-2.0, 1.1, -2.5, "4 P at 2.54–2.64 Å", 0.05], [-8.4, 11.4, 0.0, "4 P at 2.56–2.57 Å", -0.01, "between the dislocations"], [-1.8, 1.2, -2.5, "4 P at 2.53–2.71 Å", -0.24], [1.6, -2.3, -6.5, "4 P at 2.53–2.57 Å", -0.35]]}, "structures_in_r²SCAN": {"about": "Of the main states. Atoms are given in Å from the guest, with z along the line, and at the core y normal to {111}. The crystal's nearest neighbours are 2.56 Å apart. A Löwdin charge depends on its basis, and suits only a comparison of the two places.", "clean_core": {"period_ang": 4.18, "in_8.35_ang_of_line": {"rings_of_3_4_5_or_7_atoms": {"5": 2, "7": 6}, "atoms_without_their_four_usual_neighbours": {"P bonded to 2 In and 1 P": 2, "P bonded to 3 In and 1 P": 2}}, "shortest_and_longest_bonds_ang": {"In–P": [2.49, 2.72], "P–P": [2.21, 2.21]}, "least_and_greatest_bond_angle_deg": [83, 136]}, "at_the_core": {"ang_from_the_core's_middle": 1.8, "side": "away from the extra half-plane (stretched)", "clean_site's_Voronoi_volume_percent_over_the_crystal's": -2.5, "clean_site's_neighbours": {"P": 4}, "electron's_potential_energy_at_the_clean_site_over_the_far_atoms'_eV": 0.03, "nearest_atoms": "4 P at 2.54–2.85 Å", "ang_off_its_site": 0.47, "host_atoms_that_moved_over_0.3_bonds": 1, "Lowdin_charge_e": 1.24, "moment_added_to_the_cell_muB": 0.0, "charge_correction_eV": 0.05, "atoms": ["Cd 0.00 0.00 0.00", "P 0.59 -1.15 2.18", "P 0.25 2.53 -0.01", "P 2.22 -1.08 -1.28", "P -2.69 -0.91 -0.16", "P 1.13 -1.36 -3.13", "In -0.26 -3.54 1.73", "In -1.01 3.36 2.07", "In -1.06 3.40 -2.04", "In -0.46 -0.04 4.18", "In 2.76 3.29 0.17", "P 2.44 -1.14 3.36", "In -0.73 0.06 -4.26", "In -3.94 -0.02 1.91", "P 0.69 -4.47 -0.47", "In -0.15 -3.70 -2.70", "In -4.09 0.03 -2.07"]}, "in_the_perfect_crystal": {"nearest_atoms": "4 P at 2.56 Å", "ang_off_its_site": 0.0, "host_atoms_that_moved_over_0.3_bonds": 0, "Lowdin_charge_e": 1.3, "moment_added_to_the_cell_muB": 0.0, "charge_correction_eV": 0.06, "atoms": ["Cd 0.00 0.00 0.00", "P 1.21 -0.85 -2.09", "P 1.21 -0.85 2.09", "P -2.41 -0.85 0.00", "P 0.00 2.56 0.00", "In 0.02 -0.01 4.16", "In 0.02 -0.01 -4.16", "In -2.42 -3.38 0.00", "In -3.61 -0.01 2.06", "In -3.61 -0.01 -2.06", "In 1.21 -3.38 -2.10", "In -1.19 3.41 2.06", "In 1.21 -3.38 2.10", "In -1.19 3.41 -2.06", "In 2.38 3.41 0.00", "In 3.59 -0.02 -2.10", "In 3.59 -0.02 2.10"]}}, "run_times": ["r²SCAN relaxation of the host alone in the dipole's cell, with a search for lower electronic states, in our DFT code (576 atoms): 53 s on one H200.", "a search of a defect's sites and shapes, with the learned potential PET-MAD, 2 runs (576 atoms): 158 to 335 s each on 16 vCPUs (AMD EPYC).", "r²SCAN relaxation of the defect in the dipole's cell, with a search for lower electronic states, in our DFT code, 32 runs (576 atoms): 49 to 188 s each on one H100.", "relaxations with a learned potential, and not DFT, 8 runs (576 atoms): 3 to 11 s each on one shared H100.", "r²SCAN relaxation of the host after the guest has left, in the dipole's cell, with a search for lower electronic states, in our DFT code, 8 runs (576 atoms): 55 to 76 s each on one H100.", "HSE06 single point of the defect in the dipole's cell, with a search for lower electronic states, in our DFT code, 3 runs (576 atoms): 115 to 124 s each on one H100.", "HSE06 single point of the host alone in the dipole's cell, with a search for lower electronic states, in our DFT code (576 atoms): 116 s on one H100.", "r²SCAN relaxation of carriers that the clean core traps, in the dipole's cell, with a search for lower electronic states, in our DFT code (576 atoms): 379 s on one H200.", "HSE06 single point of carriers that the clean core traps, in the dipole's cell, with a search for lower electronic states, in our DFT code (576 atoms): 240 s on one H200.", "r²SCAN relaxation of carriers that the clean core traps, in the dipole's cell, with a search for lower electronic states, in our DFT code, 7 runs (576 atoms): 55 to 415 s each on one H100.", "HSE06 single point of carriers that the clean core traps, in the dipole's cell, with a search for lower electronic states, in our DFT code, 2 runs (576 atoms): 127 to 142 s each on one H100.", "dielectric-dependent r²SCAN hybrid single point of the defect in the dipole's cell, with a search for lower electronic states, in our DFT code (576 atoms): 160 s on one H100.", "dielectric-dependent r²SCAN hybrid single point of the host alone in the dipole's cell, with a search for lower electronic states, in our DFT code (576 atoms): 153 s on one H100.", "r²SCAN relaxation of the host alone in the perfect supercell, with a search for lower electronic states, in our DFT code (576 atoms): 46 s on one H100.", "r²SCAN relaxation of the defect in the perfect supercell, with a search for lower electronic states, in our DFT code, 4 runs (576 atoms): 50 to 115 s each on one H100.", "HSE06 single point of the defect in the perfect supercell, with a search for lower electronic states, in our DFT code (576 atoms): 125 s on one H100.", "HSE06 single point of the host alone in the perfect supercell, with a search for lower electronic states, in our DFT code (576 atoms): 111 s on one H200.", "dielectric-dependent r²SCAN hybrid single point of the defect in the perfect supercell, with a search for lower electronic states, in our DFT code (576 atoms): 166 s on one H100.", "dielectric-dependent r²SCAN hybrid single point of the host alone in the perfect supercell, with a search for lower electronic states, in our DFT code (576 atoms): 148 s on one H200."]}